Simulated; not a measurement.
{"formula": "Cd4SeS3", "space_group": "R3m", "property": "point defect", "of": {"defect": "F on Se's site"}, "method": {"name": "HSE06 supercell at one k-point, with the atoms held where r²SCAN+rVV10 left them after a search in PBEsol, and corrected for its size", "program": "VASP 6.6.1, with our DFT code for the band gap and the permittivities, and pydefect 0.10.1 for the correction", "known_error": "Twenty donors' levels were 0.13 eV from measured ones on average, but the eight deeper than 0.1 eV were 0.3 off and the worst 1.2."}, "notes": ["Charges from +1 to −1 were calculated, in a supercell of 56 atoms whose images lie 11.1 Å apart. There, at one mean-value k-point, away from Γ, VASP relaxed ten defect structures with PBEsol, and then, with r²SCAN+rVV10, the best at each charge that the defect held. A relaxation stops, often at its first step in the second functional, once it is predicted to gain under 4 meV more in the first or 8 meV in the second, and that gain is counted. One that runs out of steps may have up to 50 meV left. The size correction (after Kumagai and Oba) uses a static permittivity of 9.2.", "Only the nearest neighbours are listed, so longer bonds may be left out.", "A shallow level's depth isn't the hybrid's own, since the model takes its mass and permittivity from the study in r²SCAN.", "The remaining notes are on the crystal's structure and ground state.", "The gap in r²SCAN+rVV10 is typically 20 to 30% too narrow, by our tests."], "caution": "The crystal's structure or ground state is in some doubt; see the notes after the results.", "values": {"host_band_gap_eV": 1.71, "stable_charges": [1, 0], "transition_levels": [{"charges": "+1/0", "above_valence_band_eV": 1.69, "below_conduction_band_eV": 0.02, "kind": "shallow donor"}]}, "structure": {"cell": {"a": 4.179, "c": 40.993}, "sites": [["Cd", "3a", 0, 0, 0], ["Cd", "3a", 0, 0, 0.2447], ["Cd", "3a", 0, 0, 0.4964], ["Cd", "3a", 0, 0, 0.7481], ["Se", "3a", 0, 0, 0.3091], ["S", "3a", 0, 0, 0.0617], ["S", "3a", 0, 0, 0.5582], ["S", "3a", 0, 0, 0.8099]], "relaxed_in": "r²SCAN+rVV10", "starting_structure": "a calculated one from the Alexandria database"}, "ground_state": {"method": "r²SCAN+rVV10", "program": "our DFT code", "energy_above_hull_meV_per_atom": 7, "magnetic_order": "none"}, "notes_on_the_results": {"notes": ["VASP then ran HSE06 on three of the defect's structures and on the perfect cell, with the atoms held. Those are the states that were stable in r²SCAN or might become so, and the hybrid hasn't tested any other charge. The valence-band top is the perfect cell's highest level, moved by r²SCAN's step from its k-point to the true top, and the gap of 1.7 eV is HSE06's by our DFT code.", "As the Fermi level rises through the gap, the defect's charge goes from +1 to 0. (+1/0) is shallow: no deeper state of its electron was found, and a hydrogen-like model with a calculated band mass of 0.15 free-electron masses binds it by roughly 0.024 eV. No negative state was found to be stable in the gap (though the crossing (+1/−1) lies only 0.09 eV inside the conduction band).", "Counting from the valence-band top, the study from r²SCAN+rVV10's energies, in the same gap, has (+1/−1) at 1.58 eV.", "At a charge of +1, it has 4 Cd at 2.46 to 2.56 Å, where Se had 4 Cd at 2.61 to 2.64 Å.", "The remaining notes are on the crystal's structure and ground state.", "Another structure of this formula, one from Alexandria in space group Pmn2_1, lies 5 meV per atom below the crystal."]}, "run_times": {"this_property": ["Our DFT code, r²SCAN single point, 2 runs (8 atoms): 6 s (64 k-points) and 13 s (196 k-points) on 4 vCPUs (AMD EPYC).", "Our DFT code, r²SCAN single point with band energies, 3 runs (8 atoms): from 8 s (64 k-points, bands at 7 k-points) to 15 s (64 k-points, bands at 41 k-points) on 4 vCPUs (AMD EPYC), summing to 33 s.", "Our DFT code, HSE06 single point (8 atoms, 100 k-points): 40 s on 16 vCPUs (AMD EPYC).", "Our DFT code, r²SCAN DFPT Γ-point phonons, permittivity and Born charges with their ground state (8 atoms, 128 k-points, 432-point k-mesh for the density and further k-points of its own for the field's response): 83 s on 16 vCPUs (AMD EPYC).", "pydefect, finite-size charge corrections, 11 runs: 2 to 3 s each on 4 vCPUs, summing to 23 s.", "Its runs, timed or not, include those on the perfect crystal, and the semilocal search for the defect's structures."]}}